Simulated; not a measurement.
{"formula": "FrNb3O8", "space_group": "Cmcm", "property": "relaxed structure and formation energy", "method": {"name": "r²SCAN", "program": "dft", "known_error": "On oxides and halides in our tests, it missed measured formation enthalpies by 0.07 eV per atom and volumes by 1% on average."}, "notes": ["A learned potential took the relaxation's first steps, and DFT finished it. No distortion of lower symmetry was looked for, except any that an order of spins or orbitals brings, so the crystal may be unstable against one.", "The values with spin–orbit coupling rest on a further run, with no atom moved. All the others leave it out.", "The hull is built from a list of measured and predicted phases of these elements, in the same method. Most of those were relaxed by a learned potential and then loosely by DFT, which in a few left the potential's cell as it was.", "A label such as Nb1 counts that element's sites, in the structure's order.", "The formation energy is relative to bcc Fr (a calculated form, as the solid has never been made), bcc Nb and O₂ molecules.", "Nearly all the compounds of Fr from which the hull is built are copies of like elements' compounds, so a missing competing phase is likelier than usual.", "Francium has no stable isotope, so this crystal is radioactive.", "In a wide-gap oxide of Ti, V, Nb, Ta, Mo or W, the gap in r²SCAN is typically 0 to 15% below the measured edge of absorption, by our tests."], "structure": {"cell": {"a": 3.818, "b": 22.838, "c": 9.205}, "sites": [["Fr", "4c", 0, 0.0102, 0.25], ["Nb", "4c", 0, 0.7553, 0.25], ["Nb", "8f", 0, 0.3579, 0.0625], ["O", "4c", 0, 0.2794, 0.25], ["O", "4c", 0, 0.3977, 0.25], ["O", "8f", 0, 0.1662, 0.5953], ["O", "8f", 0, 0.2948, 0.5967], ["O", "8f", 0, 0.4205, 0.5461]], "relaxed_in": "r²SCAN", "before_relaxation": {"source": "a guess, made by putting other elements into another crystal's structure, with its cell estimated from like compounds, by learned potentials and a fit to DFT's volumes", "space_group": "Cmcm", "cell": {"a": 3.812, "b": 22.603, "c": 9.283}, "sites": [["Fr", "4c", 0, 0.011, 0.25], ["Nb", "4c", 0, 0.7547, 0.25], ["Nb", "8f", 0, 0.3599, 0.0632], ["O", "4c", 0, 0.2801, 0.25], ["O", "4c", 0, 0.4008, 0.25], ["O", "8f", 0, 0.1649, 0.5956], ["O", "8f", 0, 0.2955, 0.5962], ["O", "8f", 0, 0.4231, 0.5469]]}}, "values": {"formation_energy_eV_per_atom": -2.838, "energy_above_hull_meV_per_atom": 10, "band_gap_eV": 3.01, "gap_is_direct": false, "least_direct_gap_eV": 3.25, "density_g_per_cm3": 5.21, "volume_Å3_per_atom": 16.72, "magnetic_order": "none", "formation_energy_with_spin_orbit_eV_per_atom": -2.838, "band_gap_with_spin_orbit_eV": 3.0, "least_direct_gap_with_spin_orbit_eV": 3.22, "dimensions_of_bonding": 3, "is_polar": false, "nearest_neighbours_Å": {"Nb–O": 1.74, "Fr–O": 3.11}, "neighbours": {"Fr": "10 O (4 at 3.11, 2 at 3.20 and 4 at 3.91 Å) and 2 Fr at 3.82 Å [2 more O at 4.27 Å]", "Nb1": "6 O (2 at 1.82, 2 at 1.99 and 2 at 2.29 Å) [NbO₆ octahedron, uneven bonds, angles 77 to 102°]", "Nb2": "6 O (5 at 1.74 to 2.06 and 1 at 2.49 Å) [NbO₆ octahedron, uneven bonds, angles 72 to 108°]", "O1": "4 Nb (2 at 1.99 and 2 at 2.49 Å, the nearest two 148° apart)", "O2": "2 Nb at 1.95 Å (124° apart) and 2 Fr at 3.20 Å", "O3": "3 Nb (2 at 2.01 and 1 at 2.29 Å, the nearest two 144° apart)", "O4": "2 Nb at 1.82 and 2.06 Å (174° apart)", "O5": "1 Nb at 1.74 Å and 4 Fr (2 at 3.11 and 2 at 3.91 Å)"}, "shortest_distances_of_other_pairs_Å": {"Nb–Nb": 3.45}, "lowest_mixture_of_other_formulas": [{"formula": "Fr2Nb4O11", "space_group": "Pnna", "share_of_atoms": 0.708, "formation_energy_eV_per_atom": -2.831, "structure_is_by_analogy": true}, {"formula": "Nb2O5", "space_group": "C2/c", "share_of_atoms": 0.292, "formation_energy_eV_per_atom": -2.889, "structure_is_from": "the Materials Project"}], "energy_above_that_mixture_meV_per_atom": 10}, "notes_on_the_results": {"notes": ["Through its 6 O, Nb1 shares edges with 4 Nb, and corners with 4 Nb (Nb–O–Nb 148 to 174°). Through its 6 O, Nb2 shares edges with 3 Nb, and corners with 3 Nb (Nb–O–Nb 144 to 174°). That count leaves out Fr.", "Another structure of this formula, one built by analogy with a form of NaNb₃O₈, in space group Pmmn, lies 8 meV per atom above the crystal.", "The relaxed crystal is itself among the listed phases, one built by analogy with a form of KNb₃O₈.", "No moments survive from a start with parallel spins.", "The band gap is indirect, from the zone-boundary point k = (0.5, 0.5, 0.5) to Γ. The least direct gap lies at the zone-boundary point k = (0, 1, 0). Here k is in the reciprocal axes of the conventional cell."]}, "run_times": {"relaxation_and_ground_state": ["The learned potential PET-MAD, first guess at the structure, which DFT may not use (24 atoms): 12 s on 4 vCPUs (AMD EPYC).", "r²SCAN single point, 2 runs (24 atoms): 34 s (20 k-points) and 2.1 min (36 k-points, spin-polarised) on 4 vCPUs (Intel Xeon).", "r²SCAN single point (24 atoms, 120 k-points): 27 s on 16 vCPUs (Intel Xeon).", "r²SCAN relaxation (24 atoms, 36 k-points, 7 steps): 43 s on 16 vCPUs (Intel Xeon).", "r²SCAN single point with band energies (24 atoms, 36 k-points, bands at 55 k-points): 25 s on 16 vCPUs (Intel Xeon).", "r²SCAN single point with band energies (24 atoms, 36 k-points, bands at 14 k-points): 52 s on 4 vCPUs (Intel Xeon).", "r²SCAN+SOC single point with band energies (24 atoms, 20 k-points, bands at 13 k-points): 3.4 min on 16 vCPUs (Intel Xeon).", "Together these used 94 vCPU-minutes."]}}